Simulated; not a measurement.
{"formula": "BiNbO4", "space_group": "P-1", "property": "surface energy and band edges", "of": {"face": "(0 0 1)", "termination": "O, with Bi at 1.36 Å beneath it as cut"}, "method": {"name": "r²SCAN on a slab, with HSE06 for the band edges that are marked so", "program": "dft", "known_error": "In our tests on ten faces, ionisation energies were on average 0.4 eV off in HSE06 and 0.8 in r²SCAN, and up to 1.1 and 1.7 too low (MgO), and seven faces' affinities 0.3 and 0.4 eV off on average, and up to 0.9 and 1.2; the surface energy is untested."}, "notes": ["The band edges are the crystal's own, and leave out the face's states in the gap.", "The cut isn't flat, but goes round some atoms.", "The cut breaks 4.7 Bi–O (2.50 Å) and 4.7 Nb–O (2.24 Å) bonds per nm², besides 9.4 Bi–O (2.70 to 2.97 Å) contacts, for the two new faces together.", "The slab is bare and stoichiometric. A learned potential (PET-OMat) chose its cut and starting positions, from which r²SCAN relaxed it, with its middle held. A reconstruction may have been missed.", "The remaining notes are on the crystal's structure and ground state.", "A real form can lie above another if it is made at high pressure or temperature. DFT can also misrank two forms, as r²SCAN puts rutile above anatase, and hcp Co above bcc.", "With spin–orbit coupling a gap in r²SCAN is usually too narrow, so it needn't be nearer the real one than the gap without."], "caution": "The crystal's structure or ground state is in some doubt; see the notes after the results.", "values": {"surface_energy_J_per_m2": 0.61, "ionisation_energy_eV": 6.88, "electron_affinity_eV": 3.83, "ionisation_energy_hse06_eV": 7.39, "electron_affinity_hse06_eV": 3.54, "gap_at_face_eV": 2.91, "empty_surface_states_below_conduction_bottom_eV": 0.14, "tensile_surface_stress_averaged_over_directions_N_per_m": 0.7, "outer_atoms_move_out_from_slab_middle_A": {"O": 0.05}}, "structure": {"cell": {"a": 5.543, "b": 7.651, "c": 7.973, "alpha": 77.79, "beta": 89.74, "gamma": 92.86}, "sites": [["Bi", "2i", 0.2169, 0.1667, 0.1264], ["Bi", "2i", 0.2651, 0.1219, 0.6282], ["Nb", "2i", 0.255, 0.6747, 0.1779], ["Nb", "2i", 0.2768, 0.6554, 0.6783], ["O", "2i", 0.0386, 0.8442, 0.6472], ["O", "2i", 0.0626, 0.4534, 0.7177], ["O", "2i", 0.0586, 0.894, 0.1765], ["O", "2i", 0.2011, 0.6704, 0.9515], ["O", "2i", 0.3434, 0.6808, 0.4472], ["O", "2i", 0.4209, 0.448, 0.2286], ["O", "2i", 0.4599, 0.1701, 0.8612], ["O", "2i", 0.4943, 0.104, 0.3219]], "relaxed_in": "r²SCAN", "starting_structure": "a measured one from the Crystallography Open Database", "slab": {"atoms": 72, "thickness_A": 23.4, "surface_cell": {"a": 5.54, "b": 7.65, "gamma": 92.9}}}, "ground_state": {"method": "r²SCAN", "program": "dft", "energy_above_hull_meV_per_atom": 8, "magnetic_order": "none"}, "notes_on_the_results": {"notes": ["The values leave out spin–orbit coupling, which takes the crystal's gap from 3.05 to 2.94 eV, and can move both band edges.", "Another cut of this face gives 0.63 J/m².", "The remaining notes are on the crystal's structure and ground state.", "The crystal lies 8 meV per atom above another structure of this formula, a measured one (COD 1532718) in space group Pnna.", "Without spin–orbit coupling, a wide gap in r²SCAN of an oxide of Bi is typically within about 10% of the measured edge of absorption."]}, "run_times": {"this_property": ["The learned potential PET-OMat, first guess at the structure, which DFT may not use (24 atoms): 14 s on 4 vCPUs (Intel Xeon).", "The learned potential PET-OMat, screening and relaxations of candidate slabs, 4 runs: from 2.9 min (at most 128 atoms, 1 face) to 9.9 min (at most 128 atoms, 16 faces) on 16 vCPUs (AMD EPYC), summing to 22 min.", "r²SCAN relaxation in a fixed cell, 10 runs (cell with vacuum): from 20 s (48 atoms, 9 k-points, 9 steps) to 52 s (72 atoms, 9 k-points, 10 steps) on 16 vCPUs (AMD EPYC), summing to 5.7 min.", "r²SCAN single point, 18 runs: from 8 s (24 atoms, 48 k-points) to 30 s (72 atoms, 12 k-points, cell with vacuum) on 16 vCPUs (AMD EPYC), summing to 5.2 min.", "r²SCAN single point with band energies, 5 runs (72 atoms, 12 k-points, cell with vacuum): from 51 s (bands at 22 k-points) to 79 s (bands at 29 k-points) on 16 vCPUs (AMD EPYC), summing to 5.3 min.", "r²SCAN single point with band energies, 2 runs (24 atoms, bands at 1 k-point): 12 s (18 k-points) and 14 s (24 k-points) on 4 vCPUs (AMD EPYC).", "HSE06 single point with band energies (24 atoms, 18 k-points, bands at 1 k-point): 31 s on 16 vCPUs (AMD EPYC).", "HSE06 single point, 5 runs (48 atoms, 6 k-points, cell with vacuum): 14 to 20 min each on 16 vCPUs (AMD EPYC), summing to 83 min.", "Together these used 32 vCPU-hours.", "These runs were for 5 cuts of its faces together."]}}